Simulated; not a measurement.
{"formula": "K2MnCl4·2H2O", "space_group": "I-42m", "property": "refractive index and optical absorption", "method": {"name": "r²SCAN+U by independent particles, moved to HSE06's gap, without excitons, local fields, phonons or spin–orbit coupling", "program": "dft", "known_error": "We have no test on magnets, and in our tests on 54 other crystals with direct gaps over 1.2 eV, it missed the refractive index measured below the gap by 3% on average."}, "notes": ["In a magnet one shift for all transitions is crude, and those within an ion's own shell, which colour many such crystals, are missing.", "The onsets share the error of HSE06's gap. We have no test on such salts of divalent manganese, and in our tests on ten ionic halides without moments, to which it gave 4 to 6 eV, HSE06 was 1.1 to 2.6 eV narrower than the measured band gap.", "The remaining notes are on the crystal's structure and ground state.", "In our tests on five chlorides and bromides, the gap in r²SCAN with a U was up to 1.5 eV too narrow.", "r²SCAN+U can choose the wrong magnetic order, or give one to a crystal that really has none."], "structure": {"cell": {"a": 7.365, "c": 8.148}, "sites": [["K", "4d", 0, 0.5, 0.25], ["Mn", "2a", 0, 0, 0], ["O", "4e", 0, 0, 0.2672], ["H", "8i", 0.0748, 0.0748, 0.3387], ["Cl", "8i", 0.2437, 0.2437, 0.9972]], "relaxed_in": "r²SCAN+U (U = 1.7 eV on Mn)", "starting_structure": "a calculated one from the Materials Project"}, "values": {"refractive_index_at_long_wavelengths": 1.64, "electronic_permittivity": 2.69, "refractive_index_at_589_nm": 1.66, "refractive_index_at_589_nm_by_polarisation": {"across c": 1.68, "along c": 1.63}, "birefringence_at_long_wavelengths": 0.044, "birefringence_at_589_nm": 0.048, "abbe_number": 47, "onset_of_direct_absorption_at_1_per_μm_eV": 5.97, "onset_above_band_gap_eV": 0.92, "onset_of_direct_absorption_at_10_per_μm_eV": 6.72, "direct_absorption_at_589_nm_per_μm": 0, "efficiency_of_an_ideal_solar_cell_0.5_μm_thick_by_direct_absorption_percent": 0.0}, "ground_state": {"method": "r²SCAN+U", "program": "dft", "energy_above_hull_meV_per_atom": 11, "magnetic_order": "antiferromagnetic"}, "notes_on_the_results": {"notes": ["Every transition is moved up by 0.70 eV, which makes the least direct gap 5.05 eV, as in HSE06. That is also its band gap.", "The transition across r²SCAN+U's least direct gap is forbidden or nearly so: its Kane energy 2|p|²/m is under 0.01 eV. The first transition at that point whose mean Kane energy is 1 eV or more lies 1.33 eV higher.", "Direct absorption that is under 1 per μm, but can still matter in a thick piece, begins at the least direct gap of 5.05 eV.", "Some polarisation reaches 1 per μm at 5.86 eV, and at 6.13 eV all of them do, a spread of 0.27 eV. By axis, it is first reached at 5.86 eV across c and 6.13 eV along c.", "Up to 12 eV, the mean ε₂, smoothed by 0.1 eV, has a peak of 3.6 at 10.2 eV."]}, "run_times": {"this_property": ["HSE06 single point with band energies (26 atoms, 3×3×3 k-mesh, bands at 3 k-points, spin-polarised): 37 s on 16 vCPUs (Intel Xeon).", "r²SCAN+U single point with independent-particle optics (26 atoms, 96 k-points, 48-point k-mesh for the optics, 176 bands, k·p interpolation between the k-points, spin-polarised): 2.1 min on 16 vCPUs (Intel Xeon).", "r²SCAN+U single point with independent-particle optics (26 atoms, 96 k-points, 1 k-point for the optics, 59 empty bands, spin-polarised): 36 s on 16 vCPUs (Intel Xeon).", "Together these used 53 vCPU-minutes."]}}